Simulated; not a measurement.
{"formula": "GaF3", "space_group": "R-3c", "property": "point defect", "of": {"defect": "O on F's site"}, "method": {"name": "DD-RSH-CAM supercell at one k-point, with the atoms held where r²SCAN left them after a search in PBEsol, and corrected for its size", "program": "VASP 6.6.1, with our DFT code for the band gap and the permittivities, and pydefect 0.10.1 for the correction", "known_error": "Four deep acceptors' levels were 0.4 to 1.2 eV deeper than measured."}, "notes": ["Charges from +1 to −1 were calculated, in a supercell of 64 atoms whose images lie 9.9 Å apart. There, at one mean-value k-point, away from Γ, VASP relaxed eleven defect structures with PBEsol, and then, with r²SCAN, the best at each charge that the defect held. A relaxation stops, often at its first step in the second functional, once it is predicted to gain under 4 meV more in the first or 8 meV in the second, and that gain is counted. One that runs out of steps may have up to 50 meV left. The size correction (after Kumagai and Oba) uses a static permittivity of 5.8 to 6.6 by axis.", "Each charge's spin was chosen at a k-point that splits degenerate levels, and in PBEsol unless another came close there, so a higher one may be the true one. Only the nearest neighbours are listed, so longer bonds may be left out.", "In our tests on seven alkali halides, DD-RSH-CAM's gap was within 0.45 eV of the measured one in five, and 0.8 and 1.3 eV too wide in the two fluorides. So this gap may be too wide, and levels may lie nearer one edge or both than is given.", "The remaining notes are on the crystal's structure and ground state.", "The gap of a halide in r²SCAN is typically 25 to 35% too narrow, by our tests."], "caution": "Some of these results are doubtful; see the notes after them.", "structure": {"cell": {"a": 4.936, "c": 13.1}, "sites": [["Ga", "6b", 0, 0, 0], ["F", "18e", 0.3805, 0, 0.25]], "relaxed_in": "r²SCAN", "starting_structure": "a measured one from the Crystallography Open Database"}, "values": {"host_band_gap_eV": 12.08, "stable_charges": [1, 0, -1], "transition_levels": [{"charges": "+1/0", "above_valence_band_eV": 5.23, "below_conduction_band_eV": 6.85}, {"charges": "0/-1", "above_valence_band_eV": 8.14, "below_conduction_band_eV": 3.94}]}, "ground_state": {"method": "r²SCAN", "program": "our DFT code", "energy_above_hull_meV_per_atom": 0, "magnetic_order": "none"}, "notes_on_the_results": {"notes": ["VASP then ran DD-RSH-CAM on three of the defect's structures and on the perfect cell, with the atoms held. Those are the states that were stable in r²SCAN or might become so, and the hybrid hasn't tested any other charge. The valence-band top is the perfect cell's highest level, moved by r²SCAN's step from its k-point to the true top, and the gap of 12.1 eV is DD-RSH-CAM's by our DFT code. DD-RSH-CAM's share of exact exchange falls from 100% at short range to 45% at long range, which is the inverse of the crystal's electronic permittivity, and is half way between at 0.3 Å.", "As the Fermi level rises through the gap, the defect's charge goes from +1 to 0, then −1. (+1/0) lies 5.23 eV above the valence-band top and 6.85 eV below the conduction-band bottom. (0/−1) lies 8.14 eV above the valence-band top and 3.94 eV below the conduction-band bottom.", "Counting from the valence-band top, the study from r²SCAN's energies, in HSE06's gap of 7.7 eV, has (+1/0) at 1.98 eV; (0/−1) at 4.74 eV. That puts (+1/0) 5.77 eV and (0/−1) 3.01 eV below HSE06's conduction-band bottom.", "At a charge of −1, it has 2 Ga at 1.77 Å, where F had 2 Ga at 1.89 Å. At a charge of 0, with one unpaired electron and 94% of the atoms' spin on one O, it has 2 Ga at 1.93 Å, where F had 2 Ga at 1.89 Å. At a charge of +1, with two unpaired electrons and 94% of the atoms' spin on one O, it has 2 Ga at 2.11 Å and 3 F at 2.49 to 2.57 Å, where F had 2 Ga at 1.89 Å and 3 F at 2.67 Å.", "At a charge of +1, DD-RSH-CAM leaves a force of 1.0 eV/Å, net of any in the perfect cell, on an atom, so that state might gain up to some tenths of an eV by relaxing."]}, "run_times": {"this_property": ["Our DFT code, r²SCAN DFPT permittivity and Born charges with their ground state (8 atoms, 100 k-points, further k-points of its own for the field's response): 12 s on 4 vCPUs (AMD EPYC).", "Our DFT code, RPA@r²SCAN dielectric matrix at one q-point with its ground state (8 atoms, 9 k-points, 827 empty bands, 150 eV screening cutoff): 20 s on 4 vCPUs (Intel Xeon).", "Our DFT code, DD-RSH-CAM single point (8 atoms, 4×4×4 k-mesh): 7 s on 16 vCPUs (AMD EPYC).", "Our DFT code, DD-RSH-CAM's screened stand-in single point with band energies (8 atoms, 4×4×4 k-mesh, bands at 2 k-points): 19 s on 16 vCPUs (Intel Xeon).", "Our DFT code, r²SCAN single point (8 atoms, 100 k-points): 3 s on 4 vCPUs (AMD EPYC 9R45).", "Our DFT code, HSE06 single point with band energies (8 atoms, 4×4×4 k-mesh, bands at 2 k-points): 14 s on 16 vCPUs (Intel Xeon).", "Our DFT code, r²SCAN single point with band energies (8 atoms, 6×6×6 k-mesh, bands at 4 k-points): 5 s on 4 vCPUs (Intel Xeon).", "Our DFT code, r²SCAN DFPT Γ-point phonons, permittivity and Born charges with their ground state (8 atoms, 100 k-points, further k-points of its own for the field's response): 25 s on 4 vCPUs (AMD EPYC).", "pydefect, finite-size charge corrections, 12 runs: 2 to 3 s each on 4 vCPUs, summing to 28 s.", "Its runs, timed or not, include those on the perfect crystal, and the semilocal search for the defect's structures."]}}